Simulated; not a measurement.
{"formula": "FePd3Al4", "space_group": "P4/mmm", "property": "orbital make-up of the electronic states", "method": {"name": "r²SCAN, with Löwdin's projections of the states", "program": "our DFT code", "known_error": "In our tests on 61 crystals, our DFT code and VASP agreed within 0.05 eV on a centre and 1 point on a share nine times in ten, but another choice of orbitals often changes a share by 10 to 60% of itself, and typically moves a centre by 0.1 eV, or by 0.3 for an early metal's d and 0.7 for a metal's p."}, "notes": ["Our DFT code projects the states on free atoms' orbitals, made orthogonal by Löwdin's method, and our own script averages over energy, so counts and shares are approximate.", "A shell's centre is the mean energy of the middle 80% of its filled states, over all its element's atoms, and its marks are the means around their 10% and 90% points. Its count includes its share of the bonds, so a formally empty shell has one too.", "Energies are from the Fermi level, and states are counted down to −12 eV, or −17 for Al 3p. A shell may have gaps between its marks, so its centre is a mean and needn't be a level. Weight in a distant band can pull a mark far out, and the centre too.", "Densities of states are of both spins, and are converged to about 5%, except beside narrow peaks and in dips. Those at the Fermi level are averaged over about 0.1 eV, so beside a steep edge they take in its tail.", "The rest of the states lies in shells that aren't named, such as most elements' outer s, or in no orbital, as between the atoms. Most metals' empty p shells aren't projected on, so their neighbours' counts and shares take in part of that weight.", "The remaining notes are on the crystal's structure and ground state.", "r²SCAN puts the magnetic metals Cr, Fe and Co too low in energy beside many of their compounds, so one that has been made can seem unstable, most of all where that element is among its competing phases.", "r²SCAN can give a metal moments that are too large, or that the real one lacks, and can choose the wrong order."], "structure": {"cell": {"a": 2.983, "c": 12.272}, "sites": [["Fe", "1a", 0, 0, 0], ["Pd", "1b", 0, 0, 0.5], ["Pd", "2g", 0, 0, 0.2434], ["Al", "2h", 0.5, 0.5, 0.1102], ["Al", "2h", 0.5, 0.5, 0.3716]], "relaxed_in": "r²SCAN", "starting_structure": "a calculated one from the Alexandria database"}, "values": {"filled_shells": {"Fe 3d": {"electrons_per_atom": 7.1, "centre_eV": -1.69, "lower_mark_eV": -3.8, "upper_mark_eV": -0.5}, "Pd 4d": {"electrons_per_atom": 9.4, "centre_eV": -4.14, "lower_mark_eV": -6.1, "upper_mark_eV": -2.3}, "Al 3p": {"electrons_per_atom": 2.2, "centre_eV": -4.23, "lower_mark_eV": -8.0, "upper_mark_eV": -0.8}}, "states_at_the_fermi_level_per_eV_per_atom": 0.35, "mean_states_per_eV_per_atom_in_ranges_from_the_fermi_level": {"−1.5 to 0 eV": 0.59, "−0.3 to 0 eV": 0.39, "0 to 0.3 eV": 0.3, "0 to 1.5 eV": 0.28}, "shares_at_the_fermi_level_percent": {"Al 3p": 36, "Fe 3d": 28, "Pd 4d": 22, "the rest": 14}, "states_at_the_fermi_level_per_eV_per_atom_of_its_element": {"Fe 3d": 0.79, "Pd 4d": 0.2, "Al 3p": 0.25}}, "ground_state": {"method": "r²SCAN", "program": "our DFT code", "energy_above_hull_meV_per_atom": 36, "magnetic_order": "antiferromagnetic"}, "notes_on_the_results": {"notes": ["Within 1.5 eV of the Fermi level the density of states, per eV and atom and averaged over about 0.1 eV, is highest (0.87) at −0.85 eV. It stays above half of that from −1.53 to −0.23 eV, which reaches beyond those 1.5 eV. Within 1.5 eV of the Fermi level it is lowest (0.25) at +1.15 eV."]}, "run_times": {"this_property": ["Our DFT code, r²SCAN single point with density of states (16 atoms, 243 k-points, 1,536-point k-mesh for the density of states, spin-polarised): 35 s on 16 vCPUs (Intel Xeon)."]}}